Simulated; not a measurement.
{"formula": "CoAs3", "space_group": "Im-3", "property": "band gap under pressure", "method": {"name": "r²SCAN, from cells of slightly less and more volume with the shape and atoms relaxed, at 0 K", "program": "dft", "known_error": "In our tests of r²SCAN on nine mostly stiff crystals without moments, the gap's dE/d ln V was on average 1.0 eV from the measured one and its dE/dP 7 meV per GPa, though a soft crystal's error per GPa can be many times that."}, "caution": "The crystal's structure or ground state is in some doubt; see the notes after the results.", "values": {"gap_slope_with_pressure_meV_per_GPa": 25.8, "gap_slope_with_log_volume_eV": -3.19, "least_direct_gap_slope_with_log_volume_eV": -3.19, "hydrostatic_bulk_modulus_GPa": 124}, "measured": ["Measured: bulk modulus 101 GPa (skutterudite)."], "structure": {"cell": {"a": 8.2}, "sites": [["Co", "8c", 0.25, 0.25, 0.25], ["As", "24g", 0, 0.1507, 0.3417]], "relaxed_in": "r²SCAN", "starting_structure": "a measured one from the Crystallography Open Database"}, "ground_state": {"method": "r²SCAN", "program": "dft", "energy_above_hull_meV_per_atom": 0, "band_gap_eV": 0.18, "magnetic_order": "none"}, "notes_on_the_results": {"notes": ["With 1% less and more volume (steps of 0.01 in ln V), and the shape and atoms relaxed, the pressure changes by +1.27 and −1.21 GPa, which is a bulk modulus of 124 GPa.", "The r²SCAN gap changes by +32 meV when squeezed and by −32 meV when stretched, so dE/d ln V is −3.19 eV and dE/dP is 25.8 meV per GPa.", "The gap stays direct, so the least direct gap has nearly the same slope.", "The remaining notes are on the crystal's structure and ground state.", "In r²SCAN, a gap as narrow as this crystal's is often half the real one, or less."]}, "run_times": {"this_property": ["r²SCAN relaxation in a fixed cell, 3 runs (16 atoms, 6×6×6 k-mesh, 2 steps): 7 to 9 s each on 16 vCPUs, summing to 24 s.", "r²SCAN single point with band energies, 3 runs (16 atoms, 5×5×5 k-mesh, bands at 35 k-points): 18 to 19 s each on 4 vCPUs (AMD EPYC), summing to 55 s.", "Together these used 10 vCPU-minutes."]}}